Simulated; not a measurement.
{"formula": "La2Cu2Si", "space_group": "C2/m", "property": "orbital make-up of the electronic states", "method": {"name": "r²SCAN, with Löwdin's projections of the states", "program": "our DFT code", "known_error": "In our tests on 61 crystals, our DFT code and VASP agreed within 0.05 eV on a centre and 1 point on a share nine times in ten, but another choice of orbitals often changes a share by 10 to 60% of itself, and typically moves a centre by 0.1 eV, or by 0.3 for an early metal's d and 0.7 for a metal's p."}, "notes": ["Our DFT code projects the states on free atoms' orbitals, made orthogonal by Löwdin's method, and our own script averages over energy, so counts and shares are approximate.", "A shell's centre is the mean energy of the middle 80% of its filled states, over all its element's atoms, and its marks are the means around their 10% and 90% points. Its count includes its share of the bonds, so a formally empty shell has one too.", "Energies are from the Fermi level, and states are counted down to −12 eV, or −17 for La 5d and Si 3p. A shell may have gaps between its marks, so its centre is a mean and needn't be a level. Weight in a distant band can pull a mark far out, and the centre too.", "Densities of states are of both spins, and are converged to about 5%, except beside narrow peaks and in dips. Those at the Fermi level are averaged over about 0.1 eV, so beside a steep edge they take in its tail.", "The rest of the states lies in shells that aren't named, such as most elements' outer s, or in no orbital, as between the atoms. Most metals' empty p shells aren't projected on, so their neighbours' counts and shares take in part of that weight.", "The d shell of La is wide enough to take in part of the neighbours' states, so its weight in the filled states and at the Fermi level can be too high.", "The f shell of La is empty in the free atom, so its count is mixed in from other states, and its weight in the filled states and at the Fermi level depends much on the projection."], "caution": "The crystal's structure or ground state is in some doubt; see the notes after the results.", "structure": {"cell": {"a": 11.022, "b": 4.192, "c": 11.169, "beta": 116.08}, "sites": [["La", "4i", 0.0999, 0, 0.3941], ["La", "4i", 0.3061, 0, 0.8655], ["Cu", "4i", 0.0395, 0, 0.909], ["Cu", "4i", 0.3942, 0, 0.3838], ["Si", "4i", 0.4217, 0, 0.177]], "relaxed_in": "r²SCAN", "starting_structure": "a calculated one from the Alexandria database"}, "values": {"filled_shells": {"La 5d": {"electrons_per_atom": 2.2, "centre_eV": -1.94, "lower_mark_eV": -5.3, "upper_mark_eV": -0.2}, "La 4f": {"electrons_per_atom": 0.2, "centre_eV": -1.56, "lower_mark_eV": -4.0, "upper_mark_eV": -0.2}, "Cu 3d": {"electrons_per_atom": 9.7, "centre_eV": -3.22, "lower_mark_eV": -3.8, "upper_mark_eV": -2.5}, "Si 3p": {"electrons_per_atom": 3.2, "centre_eV": -2.26, "lower_mark_eV": -4.5, "upper_mark_eV": -0.5}}, "states_at_the_fermi_level_per_eV_per_atom": 0.7, "mean_states_per_eV_per_atom_in_ranges_from_the_fermi_level": {"−1.5 to 0 eV": 0.71, "−0.3 to 0 eV": 0.67, "0 to 0.3 eV": 0.77, "0 to 1.5 eV": 0.79}, "shares_at_the_fermi_level_percent": {"La 5d": 58, "Si 3p": 12, "La 4f": 5, "Cu 3d": 5, "the rest": 19}, "states_at_the_fermi_level_per_eV_per_atom_of_its_element": {"La 5d": 1.02, "La 4f": 0.095, "Cu 3d": 0.086, "Si 3p": 0.43}}, "ground_state": {"method": "r²SCAN", "program": "our DFT code", "energy_above_hull_meV_per_atom": 60, "magnetic_order": "ferromagnetic", "kind_of_order_is_decided_in_this_method": false}, "notes_on_the_results": {"notes": ["Within 1.5 eV of the Fermi level the density of states, per eV and atom and averaged over about 0.1 eV, is highest (1.04) at +0.60 eV. It stays above half of that from −1.63 to +1.38 eV, which reaches beyond those 1.5 eV. Within 1.5 eV of the Fermi level it is lowest (0.44) at +1.45 eV.", "The remaining notes are on the crystal's structure and ground state.", "The magnetic order is undecided, since the lowest states are too close to rank with confidence. DFT often gives a metal weak moments that the real one lacks, so this one's may not be real."]}, "run_times": {"this_property": ["Our DFT code, r²SCAN single point with density of states, 2 runs (10 atoms, 9×9×9 k-mesh, 17×17×17 k-mesh for the density of states, spin-polarised): 10 to 17 min each on 16 vCPUs (Intel Xeon)."]}}